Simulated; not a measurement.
{"formula": "Co3Ir", "space_group": "Cmmm", "property": "relaxed structure and formation energy", "method": {"name": "r²SCAN", "program": "dft", "known_error": "On magnetic metals in our tests, it missed measured formation enthalpies by 0.08 eV per atom and volumes by 2% on average. Its competing phases and elements may have used any of our builds. Put on one zero, their energies agreed within 0.13 meV per atom in nine of ten, but about one magnetic run in fifty ended in another state."}, "notes": ["A learned potential took the relaxation's first steps, and DFT finished it. No distortion of lower symmetry was looked for, except any that an order of spins or orbitals brings, so the crystal may be unstable against one.", "The values with spin–orbit coupling rest on a further run, with no atom moved and the spins started along c. All the others leave it out.", "The hull is built from a list of measured and predicted phases of these elements, in the same method. Most of those were relaxed by a learned potential and then loosely by DFT, which in a few left the potential's cell as it was.", "In our tests the cohesive energies of 22 transition metals missed by 0.4 eV per atom on average, and a compound carries its elements' errors in proportion.", "The states at the Fermi level are averaged over about 0.1 eV.", "A label such as Co1 counts that element's sites, in the structure's order.", "The formation energy is relative to ferromagnetic fcc Co (lower in r²SCAN than its usual form) and fcc Ir.", "r²SCAN puts the magnetic metals Cr, Fe and Co too low in energy beside many of their compounds, so one that has been made can seem unstable, most of all where that element is among its competing phases. In our tests, the formation energies of CoSb, Co₂P, Zr₂Co, HfCo₂, FeGe, FeSi and Cr₃Si lay about 0.1 to 0.2 eV per atom above measured ones, but those of Pt's alloys with Cr or Fe (CrPt₃, FePt, FePt₃ and Fe₃Pt) lay about as far below.", "The magnetic orders were compared without spin–orbit coupling, which is strong on Ir, and can change which is lowest.", "r²SCAN can give a metal moments that are too large, or that the real one lacks, and can choose the wrong order."], "values": {"formation_energy_eV_per_atom": 0.039, "energy_above_hull_meV_per_atom": 39, "cohesive_energy_eV_per_atom": 5.29, "band_gap_eV": 0.0, "states_at_fermi_level_per_eV_per_atom": 0.83, "unenhanced_sommerfeld_coefficient_mJ_per_K2_per_mol_of_atoms": 1.96, "density_g_per_cm3": 12.7, "volume_Å3_per_atom": 12.06, "magnetic_order": "ferromagnetic", "kind_of_order_is_decided_in_this_method": true, "net_moment_μB_per_formula_unit": 6.64, "formation_energy_with_spin_orbit_eV_per_atom": 0.035, "band_gap_with_spin_orbit_eV": 0.0, "states_at_fermi_level_with_spin_orbit_per_eV_per_atom": 0.84, "dimensions_of_bonding": 3, "is_polar": false, "nearest_neighbours_Å": {"Co–Co": 2.56, "Co–Ir": 2.56}, "neighbours": {"Co1": "10 Co (8 at 2.56 and 2 at 2.63 Å) and 2 Ir at 2.57 Å [cuboctahedron]", "Co2": "8 Co (4 at 2.56, 2 at 2.57 and 2 at 2.63 Å) and 4 Ir at 2.56 Å [cuboctahedron]", "Ir": "10 Co (8 at 2.56 and 2 at 2.57 Å) and 2 Ir at 2.63 Å [cuboctahedron]"}, "lowest_mixture_of_other_formulas": [{"formula": "Co", "share_of_atoms": 0.75}, {"formula": "Ir", "share_of_atoms": 0.25}], "energy_above_that_mixture_meV_per_atom": 39}, "structure": {"cell": {"a": 5.147, "b": 7.13, "c": 2.63}, "sites": [["Co", "2a", 0, 0, 0], ["Co", "4f", 0.25, 0.25, 0.5], ["Ir", "2b", 0.5, 0, 0]], "relaxed_in": "r²SCAN", "before_relaxation": {"source": "a calculated one from the Alexandria database", "space_group": "Cmmm", "cell": {"a": 5.176, "b": 7.17, "c": 2.6}, "sites": [["Co", "2a", 0, 0, 0], ["Co", "4f", 0.25, 0.25, 0.5], ["Ir", "2b", 0.5, 0, 0]]}}, "notes_on_the_results": {"notes": ["Another structure of this formula, one built by analogy with a form of Mn₃Ir, in space group P6_3/mmc, lies 23 meV per atom below the crystal. That structure has a formation energy of 0.016 eV per atom and 11.8 Å³ per atom, and is listed with 8 atoms in its primitive cell. On its own mesh of k-points, that structure's gap is zero in r²SCAN."]}, "run_times": {"relaxation_and_ground_state": ["The learned potential PET-OMat, first guess at the structure, which DFT may not use (4 atoms): 13 s on 4 vCPUs (AMD EPYC).", "r²SCAN single point, 19 runs: from 6 s (4 atoms, 704 k-points, light settings) to 23 s (8 atoms, 7×7×7 k-mesh, spin-polarised, light settings) on 4 vCPUs (AMD EPYC), summing to 5.1 min.", "r²SCAN single point, 2 runs (8 atoms, 910 k-points, spin-polarised): 14 to 63 s each on 16 vCPUs.", "r²SCAN relaxation, 5 runs (spin-polarised): from 10 s (4 atoms, 768 k-points, 7 steps) to 48 s (8 atoms, 400 k-points, 8 steps) on 16 vCPUs (AMD EPYC), summing to 2.2 min.", "r²SCAN single point, 2 runs (8 atoms, 384 k-points, spin-polarised, light settings): 46 s to 1.8 min each on 4 vCPUs (AMD EPYC).", "r²SCAN single point with band energies (4 atoms, 4,394 k-points, bands at 708 k-points, spin-polarised): 32 s on 16 vCPUs (AMD EPYC).", "r²SCAN single point with density of states (4 atoms, 2,662 k-points, spin-polarised): 16 s on 16 vCPUs (AMD EPYC).", "r²SCAN+SOC single point with density of states (4 atoms, 2,662 k-points): 37 s on 16 vCPUs (AMD EPYC).", "Together these used 1.8 vCPU-hours."]}}